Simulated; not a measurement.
{"formula": "K3Nb2AsSe11", "space_group": "Cc", "property": "relaxed structure and ground state", "method": {"name": "vdW-DF2", "program": "VASP 6.6.1", "in_general": "The crystal is relaxed with density functional theory in VASP, a plane-wave PAW code, using vdW-DF2, a nonlocal van der Waals functional, with spin. DFT starts from a learned potential's guess (PET-MAD or PET-OMat) where that lies near the starting structure, and from the starting structure too where the guess goes far. A few collinear magnetic orders are tried wherever a moment survives, and the relaxation keeps the starting symmetry unless such an order lowers it. All this is at 0 K, for perfectly ordered crystals, without zero-point energy, spin–orbit coupling or a Hubbard U. VASP gives the energies, forces and stresses, and our own optimiser moves the atoms and the cell, with the stress corrected for the finite cutoff."}, "values": {"volume_Å3_per_atom": 31.12, "density_g_per_cm3": 3.91, "formation_energy_eV_per_atom": -0.762, "band_gap_eV": 1.1, "least_direct_gap_eV": 1.14, "magnetic_order": "none"}, "structure": {"cell": {"a": 15.545, "b": 13.424, "c": 10.328, "beta": 100.94}, "sites": [["K", "4a", 0, 0.0706, 0], ["K", "4a", 0.1253, 0.4157, 0.7536], ["K", "4a", 0.2437, 0.073, 0.6629], ["Nb", "4a", 0.1991, 0.2258, 0.2734], ["Nb", "4a", 0.3901, 0.29, 0.092], ["As", "4a", 0.4614, 0.142, 0.8215], ["Se", "4a", 0.0412, 0.1726, 0.6757], ["Se", "4a", 0.0908, 0.3068, 0.0693], ["Se", "4a", 0.1206, 0.3562, 0.4217], ["Se", "4a", 0.1264, 0.0785, 0.3311], ["Se", "4a", 0.2068, 0.1961, 0.0162], ["Se", "4a", 0.3062, 0.4604, 0.0234], ["Se", "4a", 0.3119, 0.4048, 0.2491], ["Se", "4a", 0.3294, 0.2477, 0.4864], ["Se", "4a", 0.3688, 0.1555, 0.3], ["Se", "4a", 0.395, 0.3087, 0.8312], ["Se", "4a", 0.402, 0.0893, 0.0231]], "relaxed_in": "vdW-DF2", "starting_structure": "a measured one from the Crystallography Open Database", "before_relaxation": {"space_group": "Cc", "cell": {"a": 14.944, "b": 12.916, "c": 9.945, "beta": 100.48}, "sites": [["K", "4a", 0, 0.0692, 0], ["K", "4a", 0.1208, 0.4221, 0.7505], ["K", "4a", 0.2489, 0.078, 0.6702], ["Nb", "4a", 0.2021, 0.2239, 0.2709], ["Nb", "4a", 0.3884, 0.2899, 0.0876], ["As", "4a", 0.4673, 0.15, 0.8173], ["Se", "4a", 0.0402, 0.171, 0.6713], ["Se", "4a", 0.091, 0.3084, 0.0701], ["Se", "4a", 0.1225, 0.3463, 0.427], ["Se", "4a", 0.1291, 0.0753, 0.3299], ["Se", "4a", 0.2063, 0.2005, 0.0109], ["Se", "4a", 0.3021, 0.4624, 0.0239], ["Se", "4a", 0.3104, 0.4042, 0.2477], ["Se", "4a", 0.3349, 0.2446, 0.4818], ["Se", "4a", 0.3718, 0.1534, 0.2936], ["Se", "4a", 0.3966, 0.3143, 0.8261], ["Se", "4a", 0.4023, 0.0913, 0.0114]]}}, "measured": ["Measured at an unlisted temperature: a = 14.944 Å, b = 12.916 Å, c = 9.945 Å and β = 100.48° (Do and Kanatzidis, Journal of Alloys and Compounds 381, 41, 2004; COD 1536467). The relaxed volume is 12.1% larger. In the measured cell, the relaxed fractional coordinates put every atom within 0.15 Å of its measured place."], "notes_on_the_results": {"notes": ["Relaxed K₃Nb₂AsSe₁₁: space group Cc, 34 atoms in the primitive cell, 31.12 Å³ per atom, 3.91 g/cm³", "Neighbours: K1 has 10 Se at 3.41 to 4.12 Å [1 more Se at 4.37 Å]. K2 has 10 Se at 3.51 to 4.22 Å and 1 As at 4.11 Å [2 more Se at 4.34 to 4.36 Å]. K3 has 10 Se at 3.39 to 4.14 Å and 1 As at 3.59 Å [2 more Se at 4.67 to 4.74 Å]. Nb1 has 7 Se at 2.41 to 3.01 Å [distorted NbSe₇ pentagonal bipyramid]. Nb2 has 7 Se at 2.40 to 3.08 Å [distorted NbSe₇ pentagonal bipyramid]. As has 3 Se (1 at 2.47, 1 at 2.50 and 1 at 2.53 Å) and 2 K at 3.59 and 4.11 Å. Se1 and Se4 have 1 Nb at 2.40 to 2.41 Å and 4 K at 3.42 to 3.78 Å. Se2 has 1 Se at 2.48 Å, 1 Nb at 2.67 Å (Se–Se–Nb 63°) and 3 K (1 at 3.49, 1 at 3.70 and 1 at 4.17 Å). Se3 has 1 As at 2.50 Å, 1 Nb at 2.76 Å (As–Se–Nb 107°) and 2 K at 3.51 and 3.53 Å. Se5 has 1 Se at 2.48 Å, 2 Nb at 2.71 and 3.08 Å and 4 K at 3.60 to 4.14 Å. Se6 and Se8 have 1 Se at 2.43 to 2.46 Å, 1 Nb at 2.66 to 2.71 Å (Se–Se–Nb 64°) and 2 K at 3.39 to 3.61 Å. Se7 has 1 Se at 2.43 Å, 2 Nb at 2.69 and 3.01 Å and 2 K at 3.54 and 3.78 Å. Se9 has 1 Se at 2.46 Å, 2 Nb at 2.77 and 2.87 Å and 1 K at 3.76 Å. Se10 has 1 As at 2.47 Å, 1 Nb at 2.72 Å (As–Se–Nb 93°) and 2 K at 4.12 Å. Se11 has 1 As at 2.53 Å, 1 Nb at 2.80 Å (As–Se–Nb 90°) and 3 K (1 at 3.77, 1 at 3.82 and 1 at 4.06 Å). The shortest Nb–Nb distance is 3.90 Å.", "Formation energy: −0.762 eV per atom, from bcc K (space group Im-3m), bcc Nb (space group Im-3m), grey As (space group R-3m) and trigonal Se (space group P3_121).", "Magnetism: no moments survive from a start with parallel spins.", "Band gap (vdW-DF2): 1.10 eV, indirect, from a point near k = (0, 0.6, 0) to a point near k = (0.81, 0, −0.54). The least direct gap is 1.14 eV, at a point near k = (0.28, 0.58, −0.33). Here k is in the reciprocal axes of the conventional cell."]}, "run_times": {"this_calculation": ["The learned potential PET-MAD, first guess at the structure, which DFT may not use (34 atoms): 11 s on 4 vCPUs (AMD EPYC).", "VASP, vdW-DF2 single point, 2 runs (34 atoms): 3.9 min (9 k-points, spin-polarised, light settings) and 8.3 min (24 k-points) on 32 vCPUs (AMD EPYC).", "The learned potential PET-OMat, finite-difference Hessian to precondition DFT's relaxation (34 atoms): 25 s on 4 vCPUs (AMD EPYC).", "VASP, vdW-DF2 relaxation (34 atoms, 9 k-points, 5 steps): 15 min on 32 vCPUs (AMD EPYC).", "VASP, vdW-DF2 single point with band energies (34 atoms, 12 k-points, bands at 185 k-points): 45 min on 32 vCPUs (AMD EPYC).", "Together these used 38 vCPU-hours."]}}